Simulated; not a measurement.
{"formula": "C15H19CuN3O2", "space_group": "P-1", "property": "Bader charges", "method": {"name": "r²SCAN+rVV10, with Bader's analysis of the density", "program": "our DFT code", "known_error": "In our tests on over 100 crystals, our DFT code's and VASP's mean charges of an element differed by 0.01 e in the median, and by about 0.3 e at most, in perchlorates, where our DFT code's match a calculation with all the electrons."}, "notes": ["Sites are numbered by element in the order of the structure's list, and are given only where an element's atoms differ by 0.05 e or more.", "A Bader charge is not an oxidation state: in a salt it's usually smaller, and in an alloy it also counts how the atoms share the space.", "Our own script averages the atoms' charges, and gives any maximum of the density on a bond between two like atoms of a non-metal or metalloid to those atoms.", "The remaining notes are on the crystal's structure and ground state.", "r²SCAN binds monovalent Cu in oxides too weakly against divalent Cu and the metal, by about 0.1 eV for each Cu atom in our test against measurement. So it makes Cu₂O unstable against CuO and Cu, though the real one is stable.", "Without a U, the gap in r²SCAN+rVV10 of a compound with moments on an open d shell can be several times too narrow.", "r²SCAN+rVV10 can choose the wrong magnetic order, or give one to a crystal that really has none."], "values": {"mean_charges_e": {"N": -1.01, "H": 0.04, "Cu": 1.09, "C": 0.2, "O": -0.9}, "charges_of_unlike_sites_e": {"N1": -1.29, "N2": -0.48, "N3": -1.26, "H1": 0.02, "H2": 0.03, "H3": 0.02, "H4": 0.03, "H5": 0.04, "H6": 0.06, "H7": 0.01, "H8": 0.03, "H9": 0.03, "H10": 0.03, "H11": 0.0, "H12": 0.11, "H13": 0.06, "H14": 0.04, "H15": 0.04, "H16": 0.07, "H17": 0.03, "H18": 0.05, "H19": 0.04, "C1": 0.36, "C2": 0.68, "C3": -0.03, "C4": -0.02, "C5": 0.51, "C6": -0.05, "C7": 0.38, "C8": 0.7, "C9": -0.02, "C10": -0.02, "C11": -0.07, "C12": -0.06, "C13": 0.74, "C14": -0.05, "C15": -0.04, "O1": -0.59, "O2": -1.21}, "mean_basin_volumes_Å3": {"N": 11.0, "H": 6.5, "Cu": 11.0, "C": 9.3, "O": 14.5}}, "structure": {"cell": {"a": 7.541, "b": 9.36, "c": 10.299, "alpha": 91.84, "beta": 108.12, "gamma": 100.06}, "sites": [["N", "2i", 0.0934, 0.2846, 0.425], ["N", "2i", 0.232, 0.4998, 0.6101], ["N", "2i", 0.2341, 0.3884, 0.2414], ["H", "2i", 0.0324, 0.913, 0.7013], ["H", "2i", 0.0614, 0.7234, 0.9836], ["H", "2i", 0.0716, 0.9093, 0.957], ["H", "2i", 0.0572, 0.6681, 0.2329], ["H", "2i", 0.1065, 0.4999, 0.8184], ["H", "2i", 0.1298, 0.758, 0.759], ["H", "2i", 0.1159, 0.1856, -0.0072], ["H", "2i", 0.1554, 0.8491, 0.3754], ["H", "2i", 0.1334, 0.9409, 0.5214], ["H", "2i", 0.1885, 0.3342, 0.8434], ["H", "2i", 0.2314, 0.0263, 0.2262], ["H", "2i", 0.2713, 0.8029, 0.5412], ["H", "2i", 0.2795, 0.4088, 0.0554], ["H", "2i", 0.3672, 0.1633, 0.3625], ["H", "2i", 0.3645, -0.0185, 0.7782], ["H", "2i", 0.3904, 0.6142, 0.9722], ["H", "2i", 0.3999, 0.1721, 0.2012], ["H", "2i", 0.4205, 0.0972, 0.5789], ["H", "2i", 0.4562, 0.1264, 1.0043], ["Cu", "2i", 0.2709, 0.4596, 0.4296], ["C", "2i", 0.0032, 0.2048, 0.2921], ["C", "2i", 0.0249, 0.2775, 0.5262], ["C", "2i", 0.025, 0.1955, 0.0556], ["C", "2i", 0.0849, 0.3885, 0.7737], ["C", "2i", 0.1146, 0.3903, 0.6378], ["C", "2i", 0.142, 0.836, 0.4766], ["C", "2i", 0.1393, 0.2333, 0.207], ["C", "2i", 0.3, 0.4606, 0.1569], ["C", "2i", 0.2937, 0.1422, 0.2522], ["C", "2i", 0.3967, 0.6102, 0.1827], ["C", "2i", 0.4333, 0.678, 0.071], ["C", "2i", 0.4286, 0.0962, 0.7893], ["C", "2i", 0.454, 0.6917, 0.3141], ["C", "2i", 0.4601, 0.1598, 0.6774], ["C", "2i", 0.4808, 0.1772, 0.9167], ["O", "2i", 0.3226, 0.6057, 0.6992], ["O", "2i", 0.434, 0.6384, 0.4254]], "relaxed_in": "r²SCAN+rVV10", "starting_structure": "a measured one from the Crystallography Open Database"}, "ground_state": {"method": "r²SCAN+rVV10", "program": "our DFT code", "energy_above_hull_meV_per_atom": 210, "magnetic_order": "antiferromagnetic"}, "notes_on_the_results": {"notes": ["The remaining notes are on the crystal's structure and ground state.", "Its volume ends 6% smaller than in the measured structure from which it began. The calculation leaves out thermal and zero-point expansion."]}, "run_times": {"this_property": ["Our DFT code, r²SCAN+rVV10 single point with Bader charges (80 atoms, 75 k-points, spin-polarised): 7.1 min on 16 vCPUs (Intel Xeon)."]}}